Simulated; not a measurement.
{"formula": "CsKPaCl6", "space_group": "P-31c", "property": "effective masses", "method": {"name": "r²SCAN+rVV10 without spin–orbit coupling or phonons, as the bare bands' conductivity masses, averaged over each edge's carriers at 300 K", "program": "The DFT code and BoltzTraP2 26.3.1"}, "notes": ["A carrier's mass is the harmonic mean over directions.", "The distance to the next band is the least at one k-point, among the states within 0.1 eV of the edge.", "A density-of-states mass is that of one band with both spins which would hold as many carriers.", "The moments are held in their order, which a real crystal may have lost at 300 K. Another order, even of nearly the same energy, can halve or double a heavy mass.", "Values are capped at 50 mₑ. A heavier mass is only rough, and the interpolation's noise can make it far too light.", "In reality an actinide's 5f bands are much changed by spin–orbit coupling and by correlation, which are left out, so the figures for any edge that is made of them are only a rough guide.", "Coordinates of k are in the reciprocal axes of the conventional cell.", "The remaining notes are on the crystal's structure and ground state.", "Few compounds of Pa have been made, so a missing competing phase is likelier than usual.", "A partly filled 5f shell has several states in r²SCAN, and a calculation can end in one that is up to 0.1 eV per atom above the lowest, with another gap and another ranking of the magnetic orders.", "r²SCAN puts the filled 5f levels of protactinium too high and the empty ones too low, so the real gap may be much wider than r²SCAN's, as it was by 1.5 to 2 eV in our tests of three dioxides.", "With spin–orbit coupling a gap in r²SCAN+rVV10 is usually too narrow, so it needn't be nearer the real one than the gap without.", "r²SCAN+rVV10 can choose the wrong magnetic order, or give one to a crystal that really has none."], "caution": "Some of these results are doubtful; see the notes after them.", "structure": {"cell": {"a": 8.189, "c": 10.741}, "sites": [["Cs", "2c", "1/3", "2/3", 0.25], ["K", "2b", 0, 0, 0], ["Pa", "2d", "2/3", "1/3", 0.25], ["Cl", "12i", 0.0765, 0.3901, 0.6107]], "relaxed_in": "r²SCAN+rVV10", "starting_structure": "a calculated one from the Alexandria database"}, "values": {"electron_mass_mₑ": "over 50", "electron_masses_by_direction_mₑ": {"in the ab plane": "over 50", "along c": 45}, "electron_density_of_states_mass_mₑ": 17, "effective_density_of_conduction_states_at_300_K_per_cm3": 1.8e+21, "conduction_bottom_at": "near k = (0.33, 0.33, 0.29)", "distance_to_the_next_conduction_band_of_its_spin_eV": 0.0, "distance_to_the_conduction_bottom_of_the_other_spin_eV": 0.37, "hole_mass_mₑ": "over 50", "hole_masses_by_direction_mₑ": {"in the ab plane": "over 50", "along c": "over 50"}, "hole_density_of_states_mass_mₑ": 21, "effective_density_of_valence_states_at_300_K_per_cm3": 2.4e+21, "valence_top_at": "Γ", "distance_to_the_next_valence_band_of_its_spin_eV": 0.0, "distance_to_the_valence_top_of_the_other_spin_eV": 3.0}, "ground_state": {"method": "r²SCAN+rVV10", "program": "dft", "energy_above_hull_meV_per_atom": 53, "magnetic_order": "ferromagnetic", "kind_of_order_is_decided_in_this_method": false}, "notes_on_the_results": {"notes": ["Electrons, whose edge lies at a point near k = (0.33, 0.33, 0.29): 68 mₑ in the ab plane and 45.3 along c, with a harmonic mean of 58. Their density-of-states mass, that of one band with both spins which would hold as many carriers as all their valleys do, is 17.5 mₑ. At the edge's own wavevector, the next band of its spin lies 0.04 eV higher. Among the states within 0.1 eV of the edge, that vertical distance falls to zero. The other spin's edge lies about 0.37 eV higher.", "The valence band comes within 0.02 eV of its top at a point near k = (0.33, 0.33, 0.29) too.", "Holes, whose edge lies at Γ: 3700 mₑ in the ab plane and 1500 along c, with a harmonic mean of 2500. Their band comes within 0.02 eV of that edge at a point near k = (0.33, 0.33, 0.29), where the gap counts as direct. Their density-of-states mass, that of one band with both spins which would hold as many carriers as all their valleys do, is 21.0 mₑ. At the edge's own wavevector, the next band of its spin lies 0.01 eV lower. Among the states within 0.1 eV of the edge, that vertical distance falls to zero. The other spin's edge lies about 3.00 eV lower.", "The gap of these bands, 1.33 eV, is well under HSE06's, 3.44, so their edges may be other states than the real ones, or have other shapes.", "The interpolation failed our checks on a uniform k-mesh of 81 points, so these masses are from one of 294, with any finer points near the band edges.", "A check of the slopes at some points suggests that the interpolation makes the electrons about 11% too heavy.", "The remaining notes are on the crystal's structure and ground state.", "The ground state's moments on protactinium are the spins alone, without the orbital moments that spin–orbit coupling brings. The real moments on protactinium, and their order, may be quite different, or they may vanish.", "The magnetic order is undecided, since the lowest states are too close to rank with confidence. The spins lie 7.2 Å or more apart and hardly couple, so they would be paramagnetic at all but the lowest temperatures."], "on_the_method": {"known_error": "We have no test on magnets or on bands as narrow as its electrons' and holes', whose masses depend strongly on the functional, and whose real carriers often hop as small polarons."}}, "run_times": {"this_property": ["r²SCAN+rVV10 single point with band energies, 10 runs (18 atoms, 81 k-points, spin-polarised): from 20 s (bands at 1 k-point) to 2.6 min (bands at 320 k-points) on 16 vCPUs, summing to 12 min.", "BoltzTraP2, band interpolation and Boltzmann transport, 2 runs (18 atoms, 20 bands): 5 s (19 irreducible k-points) and 7 s (93 irreducible k-points) on 4 vCPUs (AMD EPYC).", "Together these used 3.3 vCPU-hours."]}}